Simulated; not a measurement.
{"material": "bilayer Nb₂CuS₄", "family": "van der Waals bilayers", "design": {"layer": "Nb2CuS4"}, "joint": "bilayer Nb₂CuS₄", "method": "Two layers in vacuum, at 0 K, with their atoms and lattice relaxed in r²SCAN+rVV10 (PAW, 500 eV, and 700 eV for the lattice). They are also pressed up to 1.2 Å closer and relaxed again, and the lower minimum is kept. Stiffnesses are those between the layers' centres of mass, with each plane of atoms free to move as a whole, and that for shear is the mean of two directions. The parted layers keep the joint's lattice. Where a crystal has two unlike gaps that alternate, only one is calculated. Band gaps are found on a k-mesh, where any spin–orbit shift is r²SCAN's, and any shift to HSE06 is interpolated from a mesh that may be coarser. Energies and forces have no spin–orbit coupling or dipole correction. No other stacking, magnetic order or charge-density wave is sought.", "check_against_measurements": {"summary": "Against the shear modes of few-layer graphene, hBN and 18 stacks of chalcogenides, measured by Raman scattering or pump and probe, the mean shear stiffness was 38% off in a change between two of them, and it met the check's bar only without Bi₂Te₃ (Zhao et al., 2014), which had been set aside beforehand. It was too low in every case, and by 26 to 62% in the tellurides, among them MnBi₂Te₄ (Bartram et al., 2022), the only magnet or ternary, and one crystal's softer direction was threefold off (Froehlicher et al., 2017). Against breathing modes the normal stiffness was too low in 17 of 20 crystals, and most of its error is from Bi₂Te₃ and MnBi₂Te₄, whose measurements others contradict. The gap was 0.15 Å wider on average than 26 bulk crystals' (Crystallography Open Database), or 0.08 Å without the four whose outermost atoms are pnictogens. The work of separation missed its bar, and at 0.19 J/m² off in a change did no better than predicting none.", "properties": {"shear stiffness": {"bar": "met", "least_change_taken_as_resolved": "40%"}, "normal stiffness": {"bar": "missed, with an error in a change of 76% on all 20 crystals, against a bar of 28%, and 104% for predicting no change", "least_change_taken_as_resolved": "80%"}, "gap between the layers": {"bar": "missed, with an error in a change of 0.33 Å, against a bar of 0.15, and 0.64 for predicting no change", "least_change_taken_as_resolved": "0.35 Å"}}, "failed": {"work of separation": "an error in a change of 0.19 J/m², against a bar of 0.10 and 0.19 for predicting no change"}}, "start": "The layers began as they lie in a library's structure of the crystal, which a learned potential had relaxed. The library doesn't list that structure as measured. Their gap began at 3.16 Å. Once relaxed, they were pressed 1.2 Å closer and relaxed again, which led to the same energy, within 0.002 J/m².", "spins": "The calculation has no spin polarisation.", "k_mesh": [18, 18], "values": {"normal_stiffness_GPa_per_nm": 79.8, "breathing_mode_per_cm": 26.5, "breathing_mode_share_of_rigid_motion": 0.99, "shear_stiffness_GPa_per_nm": 11.4, "shear_modes_per_cm": [10.0, 10.0], "gap_between_outermost_nuclei_angstrom": 3.04, "nearest_atoms": "S–S", "nearest_distance_angstrom": 3.61, "work_of_separation_J_per_m2": 0.394, "rigid_pull_angstrom_and_J_per_m2": [[-0.3615, 0.0892], [-0.1815, 0.0184], [-0.0015, 0.0], [0.1785, 0.0118], [0.3585, 0.039], [0.5385, 0.0725], [0.7185, 0.1071], [0.8985, 0.1398], [1.0785, 0.1695]], "one_layer_as_it_lies_in_the_joint": {"method": "r²SCAN+rVV10 without spin–orbit coupling", "band_gap_eV": 0}, "bilayer": {"method": "r²SCAN+rVV10 without spin–orbit coupling", "band_gap_eV": 0}}, "structure_before_relaxing": {"lattice_angstrom": [[3.3929, 0.0, 0.0], [-1.6964, 2.9383, 0.0], [0.0, 0.0, 37.8]], "symbols": ["Nb", "S", "S", "Cu", "S", "Nb", "S", "Nb", "S", "S", "Cu", "S", "Nb", "S"], "positions_angstrom": [[0.0, 1.959, 15.803], [0.0, 0.0, 17.321], [0.0, 0.0, 14.185], [0.0, 1.959, 12.946], [0.0, 1.959, 10.755], [0.0, 0.0, 9.19], [0.0, 1.959, 7.68], [0.0, 1.959, 28.602], [0.0, 0.0, 30.12], [0.0, 0.0, 26.984], [0.0, 1.959, 25.745], [0.0, 1.959, 23.554], [0.0, 0.0, 21.989], [0.0, 1.959, 20.479]], "layer": [0, 0, 0, 0, 0, 0, 0, 1, 1, 1, 1, 1, 1, 1]}, "structure": {"lattice_angstrom": [[3.3681, 0.0, 0.0], [-1.6841, 2.9169, 0.0], [0.0, 0.0, 37.8]], "symbols": ["Nb", "S", "S", "Cu", "S", "Nb", "S", "Nb", "S", "S", "Cu", "S", "Nb", "S"], "positions_angstrom": [[0.0, 1.945, 15.862], [0.0, 0.0, 17.38], [0.0, 0.0, 14.255], [0.0, 1.945, 13.01], [0.0, 1.945, 10.829], [0.0, 0.0, 9.271], [0.0, 1.945, 7.762], [0.0, 1.945, 28.519], [0.0, 0.0, 30.039], [0.0, 0.0, 26.913], [0.0, 1.945, 25.668], [0.0, 1.945, 23.487], [0.0, 0.0, 21.928], [0.0, 1.945, 20.42]], "layer": [0, 0, 0, 0, 0, 0, 0, 1, 1, 1, 1, 1, 1, 1]}, "run_times": ["r²SCAN+rVV10 relaxation of the lattice in the DFT code, 2 runs (14 atoms): 111 to 157 s each on 16 vCPUs (AMD EPYC).", "r²SCAN+rVV10 relaxation, 3 runs (7 to 14 atoms): 7 to 25 s each on 16 vCPUs (AMD EPYC, Intel Xeon).", "r²SCAN+rVV10 single points, 9 runs (14 atoms): 84 to 854 s each on 16 vCPUs (AMD EPYC, Intel Xeon).", "r²SCAN+rVV10 band edges, 2 runs (7 to 14 atoms): 7 to 23 s each on 16 vCPUs (AMD EPYC, Intel Xeon)."]}